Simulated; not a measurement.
{"formula": "Ba2YZrO6", "space_group": "Fm-3m", "property": "Bader charges", "method": {"name": "r²SCAN, with Bader's analysis of the density", "program": "our DFT code", "known_error": "In our tests on over 100 crystals, our DFT code's and VASP's mean charges of an element differed by 0.01 e in the median, and by about 0.3 e at most, in perchlorates, where our DFT code's match a calculation with all the electrons."}, "notes": ["A Bader charge is not an oxidation state: in a salt it's usually smaller, and in an alloy it also counts how the atoms share the space.", "Our own script averages the atoms' charges, and gives any maximum of the density on a bond between two like atoms of a non-metal or metalloid to those atoms.", "Electrons between the atoms, as in an electride, count as an atom's unless the density has a maximum there.", "The remaining notes are on the crystal's structure and ground state.", "r²SCAN can give a metal moments that are too large, or that the real one lacks, and can choose the wrong order."], "caution": "The crystal's structure or ground state is in some doubt; see the notes after the results.", "values": {"mean_charges_e": {"Ba": 1.59, "Y": 2.2, "Zr": 2.64, "O": -1.34}, "mean_basin_volumes_Å3": {"Ba": 24.2, "Y": 11.8, "Zr": 9.8, "O": 15.1}}, "structure": {"cell": {"a": 8.627}, "sites": [["Ba", "8c", 0.25, 0.25, 0.25], ["Y", "4a", 0, 0, 0], ["Zr", "4b", 0.5, 0.5, 0.5], ["O", "24e", 0.258, 0, 0]], "relaxed_in": "r²SCAN", "starting_structure": "a calculated one from the Materials Project"}, "ground_state": {"method": "r²SCAN", "program": "our DFT code", "energy_above_hull_meV_per_atom": 92, "magnetic_order": "ferromagnetic"}, "notes_on_the_results": {"notes": ["The remaining notes are on the crystal's structure and ground state.", "The crystal's carriers and moments are those of holes in its anions' p bands. A functional without exact exchange spreads such holes too far, and so can a hybrid on the same symmetric structure. A real crystal would probably trap them, on single anions or in bonds between two, and not be a magnetic metal."]}, "run_times": {"this_property": ["Our DFT code, r²SCAN single point with Bader charges (10 atoms, 8×8×8 k-mesh, spin-polarised): 44 s on 4 vCPUs (Intel Xeon)."]}}